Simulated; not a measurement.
{"property": "core-level binding energies and their shifts (XPS)", "surface": "Si(111), with one H on each top Si atom", "species": "XeF2 (xenon difluoride), after a reaction on the surface. It is split into Xe (with no bond to the surface), F (bonded to the surface's Si) and HF (with H from the slab, with no bond to the surface). Within the adsorbate 2 Xe–F bonds opened. Within the slab 1 Si–H bond opened.", "structure_from": "r²SCAN+rVV10 in our DFT code relaxed it, after a search with a learned potential. That search was for the whole adsorbate and met this product on the way, so other products may lie lower, and the barrier to it wasn't calculated. In that functional it lies at -5.58 eV from the clean slab and the free adsorbate.", "series": ["Core levels of the products of the adsorption of fluorinating gases on Si(111), with one H on each top Si atom, changing the gas", "Core levels of the products of the adsorption of XeF2 on H-ended Si, changing the face", "Core levels of the products of the adsorption of XeF2 on Si(111), changing how the surface is ended"], "slab": "The slab was cut from the bulk crystal, with 3 bilayers and an H-capped back. The lowest bilayer and its H are held. Here its cell has 54 Si, 18 H, Xe and 2 F in all, on 1.15 nm², which makes 0.87 of the added species per nm².", "definition": "A binding energy is the energy that takes one electron out of that atom's core shell, with the other electrons relaxed and the nuclei held, as in the main line of an X-ray photoelectron spectrum (XPS). It counts from the clean face's vacuum level, with the substrate's own lines held where they are on the clean face, as spectra are aligned in practice. A measured spectrum counts from the sample's Fermi level, and so lies several eV lower, so it's the distances between the lines here, the substrate's included, that compare with one. A shift is this line less the other, so that a positive one is a higher binding energy. Its initial-state part is the change in the depth of the shell's Kohn–Sham level without a hole, and its final-state part is the rest, which is negative where the hole is better screened. Satellites, multiplets and vibrations are left out.", "method": "Plane-wave PAW DFT in VASP 6.6.1, in r²SCAN, HSE06 and PBEsol, all on that one structure, with a cutoff of 450 eV, real-space projectors, Gaussian smearing of 0.05 eV, a shifted 2×2 mesh, and the Coulomb kernel cut off across the vacuum. The PAW files are Si_GW, H, Xe_GW and F. Each energy is the difference of two self-consistent total energies, with and without the hole (ΔSCF). The hole is spherical and has no spin, and the rest of the core is frozen. The runs have no spin. The electron leaves the slab. Our own classical correction turns the thin slab, with a hole in every cell, into a thick solid with one hole. It treats the hole as a charge in a layered dielectric (after Komsa and Pasquarello, Phys. Rev. Lett. 110, 095505, 2013), whose permittivity is the slab's own answer to a field in r²SCAN. With a hole the bands' fillings are held, with few or no empty bands, so VASP's warnings of too few bands and of their order are expected. The energy is minimised until a step gains under 3 meV, or for at most 16 steps (twice, if those still gain over 30), in PBEsol from the ground state's orbitals, and then in each other functional from the last one's. That aims at the state which grows out of the ground state, though where the hole pulls an empty level down, electrons can drift into it. HSE06 took one point of that mesh, plus r²SCAN's change from there to the whole mesh. Charges are Bader's, from critic2, and count the hole's own. They're only a rough guide to a shift, since a hole makes its atom's basin swell, and the border between two atoms of one element moves easily. So a species' gain of Bader electrons overstates what the hole draws from the slab, most of all where its atom is bonded to the surface. A bond here is a distance within about 0.4 Å of the sum of two covalent radii.", "scale": "The calculation gives only differences, so each functional is made to match one measured line of each element, which no shift depends on: F 1s at 694.31 eV in HF gas (as given by Beach, 1985); Xe 3d5/2 at 676.7 eV in Xe gas (as given by Schippers et al., 2014); Si 2p3/2 at 107.1 eV in SiH4 gas (our estimate from the 107.3 eV that Ozaki et al., 2016 give for Si 2p, which we take for the doublet's centre).", "known_errors": "Our lab check was on bare and ended faces of Si, Ge, diamond and SiC, small organic molecules on Si and Ge, and bare III–V faces. r²SCAN missed 31 measured shifts between two lines of one element in one sample by 0.12 eV on average, or 25% of their mean size (HSE06 by 0.12 eV and PBEsol by 0.14 eV), and by 0.6 at most, and had the right sign in 24 of the 25 of 0.2 eV or more. It missed 6 distances between lines of unlike elements by 0.17 eV on average, or 0.06% (HSE06 by 0.16 eV and PBEsol by 0.24 eV), and by 0.3 at most. In a change of those from one species or surface to another it missed by 0.23 eV, or 25% of the changes' mean size. That met our own marks. It had no case like this one, with such a species on this sort of substrate, so these values' errors may be larger. On the molecules by which we chose the PAW files, r²SCAN's shifts differed on average from those of all-electron PySCF, whose whole core relaxes, by 0.03 eV for F (3%; 8 molecules; 0.01 eV in the final-state part alone), 0.04 eV for Xe (1%; 2 molecules; 0.05 eV in the final-state part alone) and 0.18 eV for Si (7%; 6 molecules; 0.11 eV in the final-state part alone). In tests on a few insulators and semiconductors, a line moved by 0.03 eV on average and 0.16 at most with the holes twice as far apart, at the same coverage (21 holes, in PBEsol); by 0.03 eV on average and 0.10 at most with a thicker slab (9 holes, in PBEsol); by 0.01 eV on average and 0.08 at most with a finer k-mesh (15 holes, in PBEsol); by 0.03 eV on average and 0.13 at most with a cutoff of 600 eV and exact projectors (9 holes, in r²SCAN). No shift of a surface species from a free molecule was checked against measurements, and such a one also has the error of the face's vacuum level. The lines are for this coverage, and include the field of the species in the other cells. In three PBEsol tests outside metals, a quarter of the coverage moved a line by 0.14 to 0.37 eV, or 14 to 27% of the species' change to the vacuum level. A line also depends on its structure: bonds 0.02 Å shorter moved one molecule's Hf 4f by 0.22 eV.", "substrate": {"about": "Its own lines are of a hole on one atom near the clean slab's middle, which is only 4 Å under its outermost atoms, moved by their initial-state shifts to the mean of that element's atoms there.", "binding_energy_eV": {"Si 2p3/2": {"r²SCAN": 103.99, "HSE06": 104.06, "PBEsol": 104.13}}, "electronic_permittivity_in_the_slab's_middle_in_r²SCAN": 10.6, "change_of_the_vacuum_level_from_the_clean_face's_in_r²SCAN_eV": 0.49}, "lines": [{"line": "F 1s", "atom": "F1", "which_is": "F, bonded to Si of the surface", "atoms_like_it_with_itself": 1, "bond_lengths_ang": {"surface Si": [1.65]}, "hydrogen_bonds": ["accepted from F, 1.72 Å from the H"], "height_over_the_clean_face's_outermost_heavy_atom_ang": 1.6, "binding_energy_eV": {"r²SCAN": 690.72, "HSE06": 690.61, "PBEsol": 690.65}, "shifts": [{"from": "free XeF2's F bonded to Xe", "eV": {"r²SCAN": -0.63, "HSE06": -0.61, "PBEsol": -0.82}, "initial-state_part_in_r²SCAN_eV": 0.67, "final-state_part_in_r²SCAN_eV": -1.3}], "in_r²SCAN": {"bader_charge_without_and_with_the_hole_e": [-0.87, -0.08], "species'_gain_of_bader_electrons_with_the_hole": 0.17, "correction_for_the_hole's_images_already_included_eV": 2.63}}, {"line": "Xe 3d5/2", "atom": "Xe2", "which_is": "Xe (which has no bond to the surface)", "atoms_like_it_with_itself": 1, "height_over_the_clean_face's_outermost_heavy_atom_ang": 4.2, "binding_energy_eV": {"r²SCAN": 675.15, "HSE06": 675.13, "PBEsol": 675.12}, "shifts": [{"from": "free XeF2's Xe bonded to 2 F", "eV": {"r²SCAN": -4.47, "HSE06": -4.7, "PBEsol": -4.36}, "initial-state_part_in_r²SCAN_eV": -3.48, "final-state_part_in_r²SCAN_eV": -0.99}], "in_r²SCAN": {"bader_charge_without_and_with_the_hole_e": [0.01, 0.98], "species'_gain_of_bader_electrons_with_the_hole": 0.05, "correction_for_the_hole's_images_already_included_eV": 3.39}}, {"line": "F 1s", "atom": "F3", "which_is": "F in HF (which has no bond to the surface), bonded to H", "atoms_like_it_with_itself": 1, "bond_lengths_ang": {"H": [0.93]}, "hydrogen_bonds": ["donated to F, 1.72 Å from the H"], "height_over_the_clean_face's_outermost_heavy_atom_ang": 3.0, "binding_energy_eV": {"r²SCAN": 691.21, "HSE06": 691.19, "PBEsol": 691.11}, "shifts": [{"from": "free XeF2's F bonded to Xe", "eV": {"r²SCAN": -0.13, "HSE06": -0.03, "PBEsol": -0.35}, "initial-state_part_in_r²SCAN_eV": -0.7, "final-state_part_in_r²SCAN_eV": 0.57}], "in_r²SCAN": {"bader_charge_without_and_with_the_hole_e": [-0.82, -0.02], "species'_gain_of_bader_electrons_with_the_hole": 0.09, "correction_for_the_hole's_images_already_included_eV": 3.04}}, {"line": "Si 2p3/2", "atom": "Si4", "which_is": "surface Si bonded to 3 Si, and to F of the species", "atoms_like_it_with_itself": 1, "bond_lengths_ang": {"Si": [2.34, 2.34, 2.35], "species F": [1.65]}, "height_over_the_clean_face's_outermost_heavy_atom_ang": -0.1, "binding_energy_eV": {"r²SCAN": 105.21, "HSE06": 105.29, "PBEsol": 105.22}, "shifts": [{"from": "the substrate's own line", "eV": {"r²SCAN": 1.22, "HSE06": 1.23, "PBEsol": 1.1}, "initial-state_part_in_r²SCAN_eV": 0.86, "final-state_part_in_r²SCAN_eV": 0.36}], "in_r²SCAN": {"bader_charge_without_and_with_the_hole_e": [0.62, -0.4], "correction_for_the_hole's_images_already_included_eV": 2.37}}], "agreement_of_the_functionals": {"shifts_whose_sign_they_agree_on": 3, "shifts_whose_sign_they_disagree_on": 0, "other_shifts_within_0.1_eV_of_zero_in_one_or_more": 1, "their_mean_span": "0.25 eV, or 15% of the shifts' mean size"}, "clean_face's_top_atoms'_binding_energies_in_r²SCAN_eV": ["Si bonded to H and 3 Si, 0.0 Å deep: 104.18", "Si bonded to 4 Si, 0.8 Å deep: 104.00"], "structure": {"about": "In Å, with z along the outward normal. The atoms with lines are numbered, and the rest of the species and the slab's nearest atoms follow.", "cell_ang": [[11.531, 0.0, 0.0], [-5.766, 9.986, 0.0], [0.0, 0.0, 23.0]], "atoms": ["F1 0.00 0.00 0.00", "Xe2 -2.15 -1.03 2.63", "F3 -0.10 2.19 1.46", "Si4 -0.02 0.03 -1.65", "H -0.06 1.35 1.06", "Si -0.03 -2.20 -2.36", "Si 1.91 1.16 -2.35", "Si -1.96 1.16 -2.34", "H -1.98 3.38 -0.07", "H 1.92 3.37 -0.08", "H -3.89 0.05 -0.08", "H -1.94 -3.30 -0.09"]}, "run_times": ["the ground state of a slab in VASP, in PBEsol and then r²SCAN, with its answer to a field (75 atoms): 561 s on 16 vCPUs (AMD EPYC).", "the ground state of a slab in VASP, in PBEsol and then r²SCAN and then HSE06 (75 atoms): 475 s on 16 vCPUs (AMD EPYC).", "a core hole of a slab in VASP, in PBEsol and then r²SCAN, 4 runs (75 atoms): 214 to 334 s each on 16 vCPUs (AMD EPYC, Intel Xeon).", "a core hole of a slab in VASP, in PBEsol and then r²SCAN and then HSE06, 4 runs (75 atoms): 291 to 403 s each on 16 vCPUs (AMD EPYC, Intel Xeon)."]}